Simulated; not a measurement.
{"film": "amorphous Ga–Zn oxide (Ga:Zn = 1:2)", "atoms_in_a_cell": {"Ga": 24, "Zn": 48, "O": 84}, "method": "Plane-wave PAW calculations in our DFT code, on periodic amorphous cells of about 72 metal atoms, which a learned potential quenched and r²SCAN relaxed. The other methods are single points there, and the nuclei are at rest. DD-PBE0 has 1/ε∞ of exact exchange, and HISS is a double range-separated hybrid. DD-RSH-CAM has Thomas and Fermi's range here, counting the d shells, which isn't fitted to ε(q) as the published method's is. In the gaps that share is 0.302 and that range 1.29 Å⁻¹, while for ε∞ DD-PBE0's share is 1.11 over r²SCAN's ε∞ of the cell. The structures are from the one k-point (¼, ¼, ¼), and the levels and masses from a 2×2×2 mesh that includes Γ. Permittivities are by perturbation theory, with the field on a shifted 2×2×2 mesh. The middle of the smooth cutoff is at 540 eV, or 510 in the hybrids and 570 in TASK, and the ageing's trials were at 330.", "film's_making": "The film is modelled by 7 cubic, periodic and stoichiometric cells of 156 atoms, with no surface and no hydrogen of their own. A learned potential cooled each from a melt, at 30 K/ps from 1,900 to 700 K, at no pressure. Most compositions were cooled more slowly, but those like this one then tend to crystallise. 1 more of this film's cells was dropped for beginning to crystallise. r²SCAN relaxed the cells to zero pressure, though a cube keeps a shear stress of about 1 GPa, and aged them: it put a vacancy (neutral, and +2) or a proton at each O, or a hydride beside each metal atom, relaxed, undid that and relaxed again, and kept any form that was over 0.04 eV lower with no O–O or metal–metal bond. A wider search can still find lower ones. A sputtered or ALD film isn't made so, and its structure may differ.", "definitions": "The gap is from the highest filled level to the lowest empty one. The former is a localised tail state, so it isn't a Tauc gap. An edge's zero is the electrostatic potential within 0.5 Å of the O nuclei, less the free atom's, as a mean. It depends on the PAW datasets, so only changes between films in one method mean anything. Those aren't band offsets, since the zero moves with O's neighbours, as a core level does. The mass is the mean of three at the conduction band's minimum, with no carriers. The ions' part is harmonic and at fixed strain, and one soft mode can raise it greatly, so a film's is its cells' median. A metal atom is bonded to each O within 2.65 Å for In, 2.4 for Ga and 2.5 for Zn. The number of atoms that a state is spread over is the inverse of the sum of their shares' squares. Bragg strength is the mean of the three largest |⟨exp(ik·r)⟩|², and crystal-like atoms are counted by Steinhardt's q₆, each for the more ordered of the cations and the anions. A cell that passed 0.35 or 25% was dropped.", "known_errors": "In one cell of InGaZnO₄, Γ alone gave gaps within 0.05 eV (1.1%) of this mesh's in r²SCAN, TASK, HSE06, PBE0, DD-RSH-CAM and G₀W₀, and finer meshes raised r²SCAN's ε∞ by 0.4%. G₀W₀'s gap there, at Γ, was 21% wider from HSE06 than from r²SCAN. Before any ageing, eight cells of InGaZnO₄ that were three times as large had mean gaps at Γ 11 ± 4% narrower in r²SCAN and 7 ± 2% in HSE06 than eight of this size (with standard errors). So the gap isn't converged in size, probably since a larger cell holds a deeper tail state. In r²SCAN those cells were 1.3 ± 0.8% denser, and their mean bonds 0.1 to 0.2% longer. For ten cells drawn at random across the films, r²SCAN in VASP (at 600 eV, with its own PAW datasets) gave gaps at Γ 1.2 to 2.7% narrower than our DFT code's, and pressures of 0.8 to 1.1 GPa, which our DFT code's stiffnesses turn into 0.8 to 1.2% more volume. With harder datasets, at 750 eV and Γ alone, one of them had −0.6 GPa.", "lab_check": "Against measured films, r²SCAN's densities of InGaZnO₄, In₂O₃ and Ga₂O₃ were 2.3% off and the peaks of six bond lengths 0.9% (root mean squares), within our bars of 5 and 2%. Ten measured gaps, of eight compositions from In:Ga:Zn 1:0:1 to Ga₂O₃, were compared with the nearest of ours. On average HSE06's were 21% too narrow, which misses our bar of 15%, r²SCAN's 56%, TASK's 25% and those of G₀W₀ on r²SCAN 6%, while HISS's were 8% too wide, DD-PBE0's 9% and DD-RSH-CAM's 34%. A measured gap is an extrapolated onset, which leaves out the tail states that set these. HSE06's changes with composition were off by 18% of the measured changes (0.14 eV), within our bar of 50%. With no bar set, for InGaZnO₄ and Ga₂O₃ the root of DD-PBE0's ε∞ was 3 to 5% under the refractive index at 620 to 980 nm, and that ε∞ with the ions' part was 1 and 10% over the static permittivity. The masses and edges weren't checked.", "cell": 2, "structure_in_r²SCAN": {"cube's_side_Å": 12.448, "positions_Å": ["Ga 11.430 1.473 7.740", "Ga 8.983 5.773 0.385", "Ga 0.715 1.031 3.828", "Ga 3.389 11.979 11.380", "Ga 12.384 9.472 3.420", "Ga 4.962 9.531 2.769", "Ga 4.484 5.059 7.163", "Ga 5.409 7.375 4.800", "Ga 9.176 6.209 8.578", "Ga 11.717 4.325 0.354", "Ga 2.464 1.635 0.875", "Ga 0.576 2.484 10.512", "Ga 8.340 12.237 0.211", "Ga 6.120 11.307 8.413", "Ga 8.466 10.549 10.107", "Ga 2.085 8.304 11.786", "Ga 9.233 8.654 3.775", "Ga 2.519 7.046 8.655", "Ga 11.260 10.721 8.352", "Ga 1.143 7.831 5.868", "Ga 1.042 3.821 2.979", "Ga 3.680 12.220 7.000", "Ga 1.289 5.462 10.882", "Ga 10.031 1.324 4.277", "Zn 7.181 7.686 1.500", "Zn 9.493 3.402 6.781", "Zn 9.872 10.732 5.422", "Zn 8.261 9.158 7.326", "Zn 5.627 0.979 4.849", "Zn 8.267 0.422 6.623", "Zn 2.211 10.738 1.475", "Zn 3.463 12.061 4.032", "Zn 6.002 2.077 7.890", "Zn 11.820 5.720 8.184", "Zn 11.638 8.233 10.328", "Zn 7.293 7.500 10.473", "Zn 8.589 1.166 9.550", "Zn 10.823 11.544 2.224", "Zn 2.746 2.412 5.658", "Zn 6.487 10.290 5.431", "Zn 4.634 9.078 10.139", "Zn 12.017 1.397 0.956", "Zn 7.387 2.510 2.890", "Zn 3.001 1.193 9.168", "Zn 11.943 6.482 3.885", "Zn 8.484 6.350 5.394", "Zn 4.761 7.304 0.492", "Zn 3.922 9.299 6.951", "Zn 4.627 5.825 10.469", "Zn 10.884 0.259 10.908", "Zn 7.618 11.788 3.193", "Zn 6.091 10.517 0.015", "Zn 1.678 3.802 8.061", "Zn 0.922 11.213 6.163", "Zn 11.934 7.393 0.747", "Zn 5.579 1.306 1.273", "Zn 12.304 10.474 0.070", "Zn 9.341 8.977 0.284", "Zn 8.901 2.713 0.184", "Zn 12.065 3.570 5.638", "Zn 9.765 4.376 3.501", "Zn 2.486 7.322 2.699", "Zn 3.773 3.269 11.257", "Zn 6.421 4.357 0.295", "Zn 6.846 5.385 2.955", "Zn 6.765 3.679 5.543", "Zn 4.234 3.228 3.055", "Zn 6.072 0.949 10.769", "Zn 10.638 7.895 6.501", "Zn 1.837 10.323 9.149", "Zn 2.854 5.393 4.927", "Zn 7.237 4.151 10.073", "O 0.032 9.658 9.207", "O 3.030 12.353 0.702", "O 5.492 4.208 11.044", "O 7.249 11.944 9.753", "O 10.765 2.814 0.653", "O 6.888 1.712 6.125", "O 8.333 4.399 11.791", "O 1.612 12.193 4.664", "O 4.722 11.761 5.559", "O 1.046 2.687 4.629", "O 8.267 7.375 12.192", "O 4.623 10.643 11.274", "O 10.717 2.123 5.797", "O 0.074 7.829 2.533", "O 8.818 7.258 7.069", "O 6.368 10.401 3.522", "O 10.716 7.032 9.219", "O 1.097 1.749 12.090", "O 2.984 5.114 11.354", "O 10.796 5.913 0.320", "O 11.774 1.439 9.667", "O 5.842 3.898 7.273", "O 11.735 4.566 3.975", "O 2.294 11.989 9.933", "O 2.531 10.758 7.255", "O 12.421 4.190 11.043", "O 11.956 12.118 7.300", "O 10.097 11.315 9.686", "O 7.379 11.114 7.062", "O 3.470 10.563 2.860", "O 3.858 1.657 4.245", "O 5.731 9.015 1.138", "O 10.618 10.051 3.670", "O 5.374 7.533 11.030", "O 2.851 4.227 6.590", "O 9.062 1.016 11.472", "O 1.226 5.731 8.969", "O 2.761 4.453 3.280", "O 8.976 12.348 4.839", "O 4.343 7.860 3.346", "O 0.573 9.450 5.172", "O 2.686 8.401 9.964", "O 7.071 6.901 4.158", "O 1.176 1.886 2.216", "O 8.377 9.410 5.220", "O 8.588 4.415 5.342", "O 7.928 9.025 9.315", "O 4.098 6.099 8.611", "O 10.197 7.253 4.546", "O 11.159 8.944 12.137", "O 9.223 2.542 3.247", "O 11.374 12.138 0.228", "O 10.118 4.735 7.972", "O 5.022 0.365 8.230", "O 8.242 10.459 11.957", "O 2.924 7.674 0.848", "O 4.621 5.910 5.544", "O 2.699 1.291 7.218", "O 0.330 10.705 2.124", "O 11.450 0.646 3.312", "O 2.183 2.902 9.690", "O 0.656 7.136 11.486", "O 6.041 6.035 1.248", "O 7.062 2.651 0.955", "O 12.218 6.820 6.544", "O 6.053 3.768 3.690", "O 8.669 5.287 2.170", "O 4.038 2.550 1.139", "O 5.421 8.766 5.947", "O 0.641 4.704 1.454", "O 8.977 12.032 1.877", "O 10.325 9.779 7.065", "O 6.364 0.836 3.056", "O 8.727 8.614 2.072", "O 12.427 3.096 7.481", "O 2.491 7.941 7.080", "O 4.983 9.913 8.480", "O 1.688 10.040 12.137", "O 7.604 5.905 9.409", "O 6.989 2.273 9.596", "O 9.466 1.453 7.887", "O 6.475 0.014 0.096", "O 4.171 1.300 10.917", "O 1.617 6.798 4.391"], "greatest_shear_stress_from_being_held_cubic_GPa": 1.0}, "network_in_r²SCAN": {"percent_of_atoms_by_their_number_of_bonds": {"Ga": {"4": 92, "5": 8}, "Zn": {"4": 90, "5": 10}, "O": {"2": 1, "3": 46, "4": 52}}, "bonds'_quartiles_Å": {"Ga–O": [1.826, 1.852, 1.877], "Zn–O": [1.939, 1.987, 2.031]}, "percent_of_linked_polyhedra_that_share": {"a corner": 91, "an edge": 9, "a face": 0}, "radius_of_a_cell's_widest_void_to_the_nuclei_Å": 2.5, "Bragg_strength": 0.24, "percent_of_crystal-like_atoms": 4, "mean_Bader_charges_e": {"Ga": 1.93, "Zn": 1.31, "O": -1.3}}, "edge_states_in_HSE06": {"highest_filled": {"atoms_that_it_is_spread_over": 12, "percent_on": {"Ga": 2, "Zn": 16, "O": 83}}, "lowest_empty": {"atoms_that_it_is_spread_over": 146, "percent_on": {"Ga": 15, "Zn": 37, "O": 47}}}, "warnings_on_these_values": ["permittivities: soft_polar_mode"], "values": {"gap, in eV": {"r²SCAN": 1.56, "TASK": 2.6, "HSE06": 2.76, "HISS": 3.69, "DD-PBE0": 3.97, "DD-RSH-CAM": 4.8, "G₀W₀ on r²SCAN": 3.34}, "valence edge against a reference at the O atoms, in eV": {"r²SCAN": -10.01, "TASK": -10.51, "HSE06": -10.88, "HISS": -11.91, "DD-PBE0": -11.68, "DD-RSH-CAM": -12.52}, "conduction edge against a reference at the O atoms, in eV": {"r²SCAN": -8.45, "TASK": -7.91, "HSE06": -8.12, "HISS": -8.21, "DD-PBE0": -7.7, "DD-RSH-CAM": -7.72}, "electron's effective mass, in m₀": {"r²SCAN": 0.25, "TASK": 0.309, "HSE06": 0.281}, "optical permittivity ε∞": {"r²SCAN": 3.87, "DD-PBE0": 3.42}, "ions' part of the static permittivity": {"r²SCAN": 8.2}, "density, in g/cm³": {"r²SCAN": 5.3}, "mean Ga–O bond, in Å": {"r²SCAN": 1.865}, "mean Zn–O bond, in Å": {"r²SCAN": 2.004}, "mean number of bonds of Ga": {"r²SCAN": 4.08}, "mean number of bonds of Zn": {"r²SCAN": 4.1}, "mean number of bonds of O": {"r²SCAN": 3.51}}, "ageing_in_r²SCAN": {"trials": 327, "of_which_lowered_the_cell": 3, "lower_forms_taken": 1, "each_cell's_fall_in_energy_eV": [0.06], "like_trials_afterwards_at_random_sites": 24, "falls_of_over_0.04_eV_in_those": []}, "note_on_the_runs": "A run of the ageing, or of its test, holds dozens to hundreds of relaxations, of which only the longest gives the steps and atoms below. A figure in a warning there is one run's.", "run_times": ["anneals by molecular dynamics, and relaxations with a learned potential, and not DFT, 5 runs (156 atoms): 131 to 1,060 s each on one shared H100.", "r²SCAN relaxation of the atoms and the volume, in our DFT code (156 atoms): 42 s on 16 vCPUs (AMD EPYC).", "r²SCAN relaxations that age the cell, in our DFT code (155 atoms): 832 s on one H200.", "r²SCAN relaxation of the atoms and the volume, in our DFT code (156 atoms): 10 s on one H200.", "permittivities by perturbation theory, in r²SCAN and then DD-PBE0, in our DFT code (156 atoms): 137 s on one H200.", "single points in r²SCAN, TASK, HSE06, HISS, DD-PBE0, DD-RSH-CAM, with the search for lower states, in our DFT code (156 atoms): 134 s on one H200.", "G₀W₀ on r²SCAN, in our DFT code (156 atoms): 31 s on one H200.", "effective masses by perturbation theory, in r²SCAN, TASK and HSE06, in our DFT code (156 atoms): 19 s on one H200.", "r²SCAN relaxations that test the cell's ageing, in our DFT code (155 atoms): 78 s on one H200."]}